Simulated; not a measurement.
{"material": "amorphous Si₀.₆Al₀.₄O₀.₇₂N₀.₇₂ on GaAs", "family": "amorphous insulators on silicon, germanium and other cubic channels", "design": {"channel": "GaAs", "host": "Si", "guest": "Al", "share": 0.4, "nitrogen": 0.5}, "what": "one periodic stack of amorphous Si₀.₆Al₀.₄O₀.₇₂N₀.₇₂ and GaAs(001), with two interfaces", "formula": "Al27Ga48As40N53O53Si40", "method": "A stack is periodic, with two abrupt interfaces on GaAs(001), and has no native oxide, interlayer, hydrogen or fixed charge. Both of the channel's faces end in Ga. The insulator has just enough extra anions to take the electrons of the faces' cut bonds. The insulator was melted and quenched between the faces by the learned potential PET-MAD, with every mass set to 25 u, under restraints that keep the channel whole, its back bonds free of anions, the anions apart and the film unpolarised. Then r²SCAN relaxed it for up to about eight steps at one k-point, with the channel's inner planes held, and lined up the two sides by the potentials at their atoms. The insulator's edges are medians over 6 cells of the glass alone, which PET-MAD quenched and r²SCAN relaxed. They are from PBE0 with 1/ε∞ of exact exchange, in one snapshot of PET-MAD's zero-point and 300 K vibrations. The channel's edges are HSE06's at r²SCAN's lattice, with the valence edge raised as spin–orbit coupling raises r²SCAN's. The code is our DFT code, but for the channel's lattice and spin–orbit shift and the glass's ε∞, which are VASP's.", "check_against_measurements": {"summary": "This method failed its check, against internal photoemission from one group on 12 channels and photoemission from seven groups on silicon. Between channels, a change in the insulator's conduction edge over the channel's valence edge was 0.68 eV off (root mean square), where 0.5 was allowed and predicting no change gives 0.70. A change of insulator was 0.69 eV off for electrons, against 0.64, and 0.87 for holes, against 0.92. Without silica, both were about twice as far off as predicting no change. Against internal photoemission, the conduction edges of insulators other than silica lay 0.5 eV too low on silicon, on average, and 0.5 eV too high on germanium. Barriers for holes were 0.7 eV too high on average, and Al₂O₃'s and HfO₂'s on silicon 0.9 to 2.3 eV too high. Nine of the alloy channels weren't compared, SiGe among them. The channel's gap, which the barrier for electrons subtracts, is unchecked, as are the density, the permittivity and the bonds.", "properties": {}}, "caveats": ["The potential feels no long-range field, and it sets where the ions near the interface end up, and so the interface's dipole. Melting eight pairs again in r²SCAN moved their mean barriers by up to 0.7 eV, and the standard errors leave that out.", "A stack has a gap if r²SCAN gives it over 0.3 eV at its one k-point. The others are averaged in, and the mean is unsound if they are the majority.", "By our own rule, a cell is partly crystallised if its cations' strongest Bragg peak is over half a perfect crystal's. Glassy ones have 0.15 to 0.4 of it, and some lie between.", "The hybrid's gaps of these glasses can miss those of real films by about 2 eV either way. Silica's is 9.9 eV against a measured 8.9 (Afanas'ev and Stesmans, 2000)."], "this_stack": {"electron_barrier_ev": 2.855, "hole_barrier_ev": 1.75, "r2scan_gap_at_one_k_point_ev": 0.912}, "mean_of_all_stacks": {"electron_barrier_ev": 2.521, "hole_barrier_ev": 2.083, "percent_with_a_gap": 80.0}, "partly_crystallised": false, "strongest_bragg_peak_of_the_cations": 0.236, "mean_atom_of_the_channel_faces": {"bonds_to_insulator_anions": 1.688, "bonds_to_insulator_cations": 0.375, "bonds_along_the_face": 0.0, "share_with_under_four_bonds": 0.312}, "largest_force_left_ev_angstrom": 0.619, "quench_ps": 13.8, "structure_from_learned_potential": {"lattice_angstrom": [[11.336, 0.0, 0.0], [0.0, 11.336, 0.0], [0.0, 0.0, 32.535]], "sites_fractional": [["Ga", 0.0431, 0.0305, 0.4253], ["Ga", 0.2259, 0.2572, 0.4451], ["Ga", 0.0484, 0.5407, 0.4406], ["Ga", 0.27, 0.7576, 0.435], ["Ga", 0.5168, 0.0456, 0.4352], ["Ga", 0.7394, 0.23, 0.4311], ["Ga", 0.543, 0.5156, 0.4438], ["Ga", 0.729, 0.7405, 0.4247], ["As", 0.1205, 0.382, 0.3953], ["As", 0.3723, 0.1493, 0.3942], ["As", 0.1371, 0.8697, 0.3889], ["As", 0.3912, 0.6191, 0.3983], ["As", 0.6332, 0.3812, 0.393], ["As", 0.8868, 0.1296, 0.3884], ["As", 0.612, 0.8832, 0.3908], ["As", 0.8909, 0.6309, 0.3965], ["Ga", 0.0043, 0.2574, 0.3469], ["Ga", 0.26, 0.0095, 0.3487], ["Ga", 0.0034, 0.7542, 0.3468], ["Ga", 0.2541, 0.5, 0.3507], ["Ga", 0.5023, 0.2567, 0.3484], ["Ga", 0.7532, 0.001, 0.3487], ["Ga", 0.5, 0.7474, 0.3481], ["Ga", 0.7577, 0.5026, 0.3491], ["As", 0.125, 0.125, 0.3049], ["As", 0.375, 0.375, 0.3049], ["As", 0.125, 0.625, 0.3049], ["As", 0.375, 0.875, 0.3049], ["As", 0.625, 0.125, 0.3049], ["As", 0.875, 0.375, 0.3049], ["As", 0.625, 0.625, 0.3049], ["As", 0.875, 0.875, 0.3049], ["Ga", 0.0, 0.0, 0.2613], ["Ga", 0.25, 0.25, 0.2613], ["Ga", 0.0, 0.5, 0.2613], ["Ga", 0.25, 0.75, 0.2613], ["Ga", 0.5, 0.0, 0.2613], ["Ga", 0.75, 0.25, 0.2613], ["Ga", 0.5, 0.5, 0.2613], ["Ga", 0.75, 0.75, 0.2613], ["As", 0.125, 0.375, 0.2178], ["As", 0.375, 0.125, 0.2178], ["As", 0.125, 0.875, 0.2178], ["As", 0.375, 0.625, 0.2178], ["As", 0.625, 0.375, 0.2178], ["As", 0.875, 0.125, 0.2178], ["As", 0.625, 0.875, 0.2178], ["As", 0.875, 0.625, 0.2178], ["Ga", 0.0, 0.25, 0.1742], ["Ga", 0.25, 0.0, 0.1742], ["Ga", 0.0, 0.75, 0.1742], ["Ga", 0.25, 0.5, 0.1742], ["Ga", 0.5, 0.25, 0.1742], ["Ga", 0.75, 0.0, 0.1742], ["Ga", 0.5, 0.75, 0.1742], ["Ga", 0.75, 0.5, 0.1742], ["As", 0.125, 0.125, 0.1307], ["As", 0.375, 0.375, 0.1307], ["As", 0.125, 0.625, 0.1307], ["As", 0.375, 0.875, 0.1307], ["As", 0.625, 0.125, 0.1307], ["As", 0.875, 0.375, 0.1307], ["As", 0.625, 0.625, 0.1307], ["As", 0.875, 0.875, 0.1307], ["Ga", 0.0055, 0.9905, 0.0868], ["Ga", 0.2509, 0.2565, 0.0824], ["Ga", 0.0118, 0.4894, 0.085], ["Ga", 0.2518, 0.7512, 0.0843], ["Ga", 0.4909, 0.0047, 0.086], ["Ga", 0.7577, 0.2441, 0.0883], ["Ga", 0.4986, 0.4996, 0.0869], ["Ga", 0.7576, 0.7451, 0.0878], ["As", 0.122, 0.3667, 0.0344], ["As", 0.3784, 0.1345, 0.0371], ["As", 0.1267, 0.8737, 0.0386], ["As", 0.373, 0.6203, 0.0411], ["As", 0.6369, 0.3766, 0.05], ["As", 0.8807, 0.115, 0.046], ["As", 0.6131, 0.8599, 0.0494], ["As", 0.8997, 0.6306, 0.0447], ["Ga", 0.014, 0.1666, 0.9872], ["Ga", 0.2011, 0.0511, 0.9993], ["Ga", 0.0304, 0.7225, 0.9901], ["Ga", 0.236, 0.5165, 0.9919], ["Ga", 0.537, 0.2516, 0.9992], ["Ga", 0.7301, 0.9954, 0.0127], ["Ga", 0.5262, 0.7182, 0.0002], ["Ga", 0.7675, 0.5069, 0.0089], ["Si", 0.6369, 0.701, 0.7727], ["Al", 0.1574, 0.0545, 0.5888], ["O", 0.4409, 0.1827, 0.6822], ["Si", 0.8913, 0.2677, 0.6446], ["Al", 0.9548, 0.7949, 0.7946], ["Si", 0.4911, 0.5023, 0.5358], ["Si", 0.0683, 0.3278, 0.8321], ["Al", 0.885, 0.6351, 0.731], ["O", 0.0537, 0.2488, 0.7916], ["Al", 0.2461, 0.9925, 0.4958], ["Si", 0.4751, 0.2873, 0.8431], ["Al", 0.9719, 0.923, 0.5304], ["Si", 0.3967, 0.399, 0.9219], ["N", 0.6029, 0.5986, 0.5464], ["N", 0.0661, 0.2457, 0.8756], ["O", 0.4931, 0.1143, 0.7612], ["Si", 0.7181, 0.1766, 0.8648], ["N", 0.3657, 0.5781, 0.523], ["Si", 0.1786, 0.5153, 0.8324], ["O", 0.7412, 0.0572, 0.7459], ["O", 0.1889, 0.6343, 0.6989], ["N", 0.1321, 0.6218, 0.9626], ["Al", 0.5936, 0.711, 0.5856], ["Si", 0.2291, 0.6282, 0.922], ["Al", 0.3524, 0.1734, 0.7833], ["N", 0.2651, 0.9727, 0.6217], ["Si", 0.9905, 0.9853, 0.7134], ["N", 0.6109, 0.2239, 0.8332], ["Si", 0.0913, 0.33, 0.5602], ["Si", 0.9355, 0.4943, 0.6104], ["O", 0.678, 0.3335, 0.7574], ["O", 0.0316, 0.277, 0.6596], ["Al", 0.338, 0.0445, 0.6701], ["O", 0.6433, 0.0408, 0.5245], ["O", 0.419, 0.0091, 0.5587], ["Si", 0.2758, 0.9185, 0.9114], ["Al", 0.2346, 0.2383, 0.8784], ["Al", 0.6599, 0.6799, 0.9304], ["Si", 0.3855, 0.0094, 0.8533], ["O", 0.5964, 0.8459, 0.7586], ["N", 0.9149, 0.1636, 0.9416], ["O", 0.1861, 0.7171, 0.5546], ["Si", 0.5013, 0.0743, 0.5266], ["N", 0.5947, 0.5667, 0.7523], ["N", 0.1205, 0.0111, 0.5358], ["N", 0.6119, 0.4402, 0.6768], ["Al", 0.4093, 0.9221, 0.6022], ["O", 0.7937, 0.4858, 0.8073], ["Si", 0.7853, 0.4317, 0.908], ["Si", 0.2451, 0.4926, 0.5095], ["Si", 0.4368, 0.7787, 0.9079], ["Si", 0.7752, 0.1083, 0.6998], ["O", 0.027, 0.1173, 0.7305], ["O", 0.4281, 0.9493, 0.8109], ["Si", 0.8425, 0.8596, 0.9284], ["Si", 0.2265, 0.9316, 0.7405], ["O", 0.2729, 0.3816, 0.4788], ["N", 0.2473, 0.832, 0.4844], ["O", 0.2156, 0.3663, 0.8386], ["Al", 0.1149, 0.6211, 0.5927], ["Si", 0.8958, 0.9731, 0.848], ["Si", 0.7553, 0.4065, 0.6832], ["O", 0.6567, 0.1402, 0.9883], ["O", 0.947, 0.6897, 0.6869], ["Si", 0.1675, 0.8827, 0.6488], ["Si", 0.7243, 0.4656, 0.763], ["O", 0.97, 0.3853, 0.5781], ["O", 0.8825, 0.5147, 0.8863], ["O", 0.4641, 0.673, 0.8774], ["O", 0.9254, 0.9248, 0.8944], ["O", 0.6496, 0.6503, 0.4641], ["O", 0.882, 0.1564, 0.6119], ["Si", 0.544, 0.1292, 0.6522], ["Si", 0.5452, 0.295, 0.5734], ["Si", 0.8431, 0.7414, 0.5759], ["Si", 0.7116, 0.6204, 0.5118], ["N", 0.7542, 0.95, 0.9573], ["Si", 0.6204, 0.4661, 0.9534], ["N", 0.153, 0.1067, 0.461], ["Si", 0.7611, 0.758, 0.8455], ["N", 0.6543, 0.5259, 0.9038], ["Si", 0.3163, 0.6617, 0.6648], ["Al", 0.7656, 0.9103, 0.7628], ["N", 0.2507, 0.2683, 0.746], ["Al", 0.6133, 0.9379, 0.9193], ["N", 0.733, 0.7923, 0.8972], ["N", 0.1284, 0.9274, 0.6991], ["Si", 0.0656, 0.6433, 0.6675], ["N", 0.455, 0.7786, 0.5871], ["O", 0.2291, 0.1613, 0.6725], ["N", 0.6609, 0.0864, 0.9008], ["O", 0.8946, 0.8837, 0.5777], ["O", 0.0578, 0.9757, 0.6231], ["Si", 0.5213, 0.5129, 0.7068], ["N", 0.3254, 0.5219, 0.9398], ["O", 0.7901, 0.5052, 0.5019], ["Al", 0.3262, 0.4121, 0.7685], ["N", 0.8945, 0.0375, 0.4995], ["N", 0.8623, 0.1172, 0.8519], ["Al", 0.9076, 0.0073, 0.6244], ["O", 0.1937, 0.5949, 0.8732], ["O", 0.5503, 0.4351, 0.4935], ["O", 0.3048, 0.2882, 0.9215], ["N", 0.4388, 0.3191, 0.793], ["O", 0.2676, 0.3575, 0.6473], ["N", 0.7647, 0.4134, 0.9599], ["N", 0.4444, 0.9333, 0.8958], ["Al", 0.3068, 0.4446, 0.601], ["O", 0.0133, 0.6729, 0.7631], ["O", 0.5573, 0.2088, 0.6127], ["N", 0.1861, 0.4515, 0.5573], ["O", 0.3614, 0.9605, 0.7207], ["O", 0.0135, 0.7926, 0.5055], ["Al", 0.5514, 0.5586, 0.8601], ["N", 0.775, 0.2446, 0.4871], ["O", 0.7744, 0.7356, 0.7532], ["O", 0.2979, 0.8023, 0.6651], ["N", 0.0632, 0.5259, 0.637], ["O", 0.6568, 0.0777, 0.6736], ["N", 0.0308, 0.4721, 0.8265], ["N", 0.7996, 0.2973, 0.8853], ["O", 0.7855, 0.7351, 0.5273], ["O", 0.6734, 0.3431, 0.562], ["O", 0.0595, 0.2746, 0.5159], ["O", 0.0186, 0.9233, 0.8233], ["Si", 0.1442, 0.7393, 0.5062], ["O", 0.4179, 0.0386, 0.4846], ["Si", 0.9004, 0.5431, 0.837], ["N", 0.4581, 0.4127, 0.8719], ["N", 0.5099, 0.3665, 0.9567], ["N", 0.2892, 0.7707, 0.9193], ["Al", 0.0362, 0.128, 0.5051], ["N", 0.6729, 0.0792, 0.4457], ["N", 0.2442, 0.5456, 0.7865], ["N", 0.8784, 0.0085, 0.6798], ["N", 0.2053, 0.8212, 0.7743], ["N", 0.3663, 0.1651, 0.8477], ["N", 0.8027, 0.2522, 0.6875], ["O", 0.1023, 0.7541, 0.6345], ["N", 0.2133, 0.0557, 0.7757], ["Si", 0.1604, 0.2533, 0.6416], ["Al", 0.4831, 0.9579, 0.7613], ["N", 0.6435, 0.68, 0.8244], ["N", 0.1498, 0.5984, 0.4815], ["O", 0.7284, 0.7466, 0.6057], ["N", 0.1536, 0.2195, 0.5912], ["N", 0.8383, 0.4121, 0.6379], ["Al", 0.341, 0.6818, 0.5687], ["O", 0.438, 0.6238, 0.6876], ["O", 0.2427, 0.0034, 0.9476], ["Al", 0.5814, 0.2373, 0.7786], ["N", 0.8184, 0.4919, 0.7236], ["Al", 0.7255, 0.3704, 0.514], ["O", 0.4959, 0.2141, 0.5346], ["Al", 0.7555, 0.1169, 0.9455], ["Si", 0.7494, 0.0946, 0.4931], ["Si", 0.1307, 0.1769, 0.7577], ["O", 0.9291, 0.9015, 0.7501], ["Al", 0.1724, 0.6677, 0.7577], ["N", 0.6373, 0.5983, 0.9815], ["Al", 0.3331, 0.293, 0.6952], ["N", 0.7949, 0.891, 0.8195], ["N", 0.2407, 0.9677, 0.8639], ["Si", 0.9271, 0.2061, 0.8914], ["N", 0.9375, 0.6275, 0.5826], ["N", 0.8949, 0.6914, 0.8342], ["Al", 0.1729, 0.9345, 0.8156], ["N", 0.4504, 0.4106, 0.5759], ["N", 0.54, 0.7881, 0.946], ["N", 0.2908, 0.601, 0.617], ["O", 0.4015, 0.4249, 0.7186], ["O", 0.9136, 0.7652, 0.9545], ["O", 0.4752, 0.0047, 0.6428]]}, "structure_after_r2scan": {"lattice_angstrom": [[11.336, 0.0, 0.0], [0.0, 11.336, 0.0], [0.0, 0.0, 32.535]], "sites_fractional": [["Ga", 0.0034, 0.0242, 0.4338], ["Ga", 0.2171, 0.2509, 0.4444], ["Ga", 0.0372, 0.5343, 0.4391], ["Ga", 0.2576, 0.7631, 0.4318], ["Ga", 0.5117, 0.0428, 0.4345], ["Ga", 0.733, 0.2409, 0.4328], ["Ga", 0.5269, 0.5161, 0.4409], ["Ga", 0.7231, 0.7356, 0.4253], ["As", 0.1167, 0.3789, 0.3944], ["As", 0.3677, 0.1478, 0.3942], ["As", 0.1188, 0.8787, 0.3909], ["As", 0.3811, 0.6227, 0.3966], ["As", 0.6261, 0.3839, 0.3927], ["As", 0.8773, 0.1361, 0.3885], ["As", 0.6095, 0.8809, 0.3913], ["As", 0.8853, 0.6298, 0.3953], ["Ga", 0.0023, 0.2544, 0.3468], ["Ga", 0.2538, 0.0072, 0.3501], ["Ga", 0.0017, 0.7535, 0.3469], ["Ga", 0.2505, 0.4987, 0.3505], ["Ga", 0.5006, 0.2543, 0.3487], ["Ga", 0.7513, 0.0009, 0.3495], ["Ga", 0.4978, 0.7462, 0.3479], ["Ga", 0.7548, 0.5011, 0.3491], ["As", 0.125, 0.125, 0.3049], ["As", 0.375, 0.375, 0.3049], ["As", 0.125, 0.625, 0.3049], ["As", 0.375, 0.875, 0.3049], ["As", 0.625, 0.125, 0.3049], ["As", 0.875, 0.375, 0.3049], ["As", 0.625, 0.625, 0.3049], ["As", 0.875, 0.875, 0.3049], ["Ga", 0.0, 0.0, 0.2613], ["Ga", 0.25, 0.25, 0.2613], ["Ga", 0.0, 0.5, 0.2613], ["Ga", 0.25, 0.75, 0.2613], ["Ga", 0.5, 0.0, 0.2613], ["Ga", 0.75, 0.25, 0.2613], ["Ga", 0.5, 0.5, 0.2613], ["Ga", 0.75, 0.75, 0.2613], ["As", 0.125, 0.375, 0.2178], ["As", 0.375, 0.125, 0.2178], ["As", 0.125, 0.875, 0.2178], ["As", 0.375, 0.625, 0.2178], ["As", 0.625, 0.375, 0.2178], ["As", 0.875, 0.125, 0.2178], ["As", 0.625, 0.875, 0.2178], ["As", 0.875, 0.625, 0.2178], ["Ga", 0.0, 0.25, 0.1742], ["Ga", 0.25, 0.0, 0.1742], ["Ga", 0.0, 0.75, 0.1742], ["Ga", 0.25, 0.5, 0.1742], ["Ga", 0.5, 0.25, 0.1742], ["Ga", 0.75, 0.0, 0.1742], ["Ga", 0.5, 0.75, 0.1742], ["Ga", 0.75, 0.5, 0.1742], ["As", 0.125, 0.125, 0.1307], ["As", 0.375, 0.375, 0.1307], ["As", 0.125, 0.625, 0.1307], ["As", 0.375, 0.875, 0.1307], ["As", 0.625, 0.125, 0.1307], ["As", 0.875, 0.375, 0.1307], ["As", 0.625, 0.625, 0.1307], ["As", 0.875, 0.875, 0.1307], ["Ga", 0.005, 0.9958, 0.0867], ["Ga", 0.2449, 0.2517, 0.0823], ["Ga", 0.0045, 0.4911, 0.0841], ["Ga", 0.2485, 0.7503, 0.0855], ["Ga", 0.4934, 0.0034, 0.0876], ["Ga", 0.7507, 0.2501, 0.0886], ["Ga", 0.4936, 0.5032, 0.0871], ["Ga", 0.755, 0.7468, 0.0885], ["As", 0.1131, 0.3633, 0.031], ["As", 0.3817, 0.1317, 0.0375], ["As", 0.1141, 0.8634, 0.0387], ["As", 0.3618, 0.6186, 0.0412], ["As", 0.6277, 0.3801, 0.0491], ["As", 0.8695, 0.1156, 0.0464], ["As", 0.6096, 0.8579, 0.0503], ["As", 0.8875, 0.6299, 0.0437], ["Ga", 0.9554, 0.2276, 0.9894], ["Ga", 0.2447, 0.9966, 0.0036], ["Ga", 0.0082, 0.7147, 0.9871], ["Ga", 0.225, 0.5188, 0.99], ["Ga", 0.5312, 0.2555, 0.9973], ["Ga", 0.7203, 0.9945, 0.012], ["Ga", 0.5135, 0.7228, 0.0015], ["Ga", 0.7478, 0.5165, 0.0061], ["Si", 0.6102, 0.6992, 0.7714], ["Al", 0.1385, 0.0518, 0.5878], ["O", 0.418, 0.1827, 0.6792], ["Si", 0.8692, 0.2681, 0.6438], ["Al", 0.9244, 0.7931, 0.7928], ["Si", 0.4686, 0.4986, 0.5316], ["Si", 0.0437, 0.3292, 0.8298], ["Al", 0.8609, 0.6341, 0.7292], ["O", 0.0296, 0.2478, 0.7901], ["Al", 0.2345, 0.9875, 0.4934], ["Si", 0.4503, 0.2891, 0.8413], ["Al", 0.9649, 0.9166, 0.5269], ["Si", 0.3777, 0.3989, 0.9202], ["N", 0.5829, 0.5936, 0.5426], ["N", 0.0427, 0.2485, 0.874], ["O", 0.4676, 0.1136, 0.7601], ["Si", 0.6926, 0.1773, 0.8647], ["N", 0.3417, 0.5759, 0.5239], ["Si", 0.1549, 0.5158, 0.8296], ["O", 0.7158, 0.0561, 0.7435], ["O", 0.164, 0.6314, 0.697], ["N", 0.1159, 0.6194, 0.9616], ["Al", 0.5741, 0.7089, 0.5809], ["Si", 0.2095, 0.6263, 0.9197], ["Al", 0.3272, 0.1755, 0.7813], ["N", 0.2465, 0.9697, 0.6199], ["Si", 0.966, 0.9825, 0.7117], ["N", 0.5851, 0.2221, 0.8327], ["Si", 0.066, 0.33, 0.5587], ["Si", 0.9109, 0.4947, 0.6079], ["O", 0.6553, 0.3312, 0.7571], ["O", 0.0096, 0.2773, 0.6584], ["Al", 0.3171, 0.0443, 0.6681], ["O", 0.6447, 0.031, 0.5215], ["O", 0.4253, 0.0073, 0.5599], ["Si", 0.2504, 0.9193, 0.9092], ["Al", 0.2108, 0.2441, 0.8763], ["Al", 0.6152, 0.6816, 0.9255], ["Si", 0.3581, 0.0133, 0.8521], ["O", 0.569, 0.8439, 0.7578], ["N", 0.8977, 0.1686, 0.9412], ["O", 0.1662, 0.7152, 0.5533], ["Si", 0.5014, 0.0664, 0.525], ["N", 0.5697, 0.5641, 0.7516], ["N", 0.1093, 0.0058, 0.5346], ["N", 0.5902, 0.4405, 0.6757], ["Al", 0.394, 0.9185, 0.6015], ["O", 0.7667, 0.4855, 0.8069], ["Si", 0.7674, 0.4325, 0.9062], ["Si", 0.2252, 0.4884, 0.509], ["Si", 0.4159, 0.7887, 0.912], ["Si", 0.753, 0.1085, 0.6979], ["O", 0.0015, 0.1141, 0.7296], ["O", 0.404, 0.9505, 0.8108], ["Si", 0.8185, 0.8549, 0.9269], ["Si", 0.2021, 0.931, 0.7387], ["O", 0.2521, 0.3745, 0.48], ["N", 0.2364, 0.8269, 0.4832], ["O", 0.191, 0.3681, 0.8368], ["Al", 0.0951, 0.6148, 0.5902], ["Si", 0.8704, 0.97, 0.8465], ["Si", 0.7331, 0.4071, 0.6818], ["O", 0.6503, 0.1431, 0.9896], ["O", 0.9241, 0.686, 0.6851], ["Si", 0.1474, 0.8788, 0.6472], ["Si", 0.6996, 0.4641, 0.7618], ["O", 0.9376, 0.3861, 0.5724], ["O", 0.8671, 0.512, 0.885], ["O", 0.4763, 0.6742, 0.8907], ["O", 0.9005, 0.9183, 0.8924], ["O", 0.64, 0.6392, 0.4612], ["O", 0.8602, 0.1581, 0.6102], ["Si", 0.5221, 0.1287, 0.6495], ["Si", 0.5324, 0.2919, 0.5696], ["Si", 0.8241, 0.7407, 0.5711], ["Si", 0.6955, 0.6094, 0.5094], ["N", 0.7399, 0.9511, 0.9568], ["Si", 0.6031, 0.4659, 0.951], ["N", 0.1449, 0.1025, 0.4605], ["Si", 0.7318, 0.7589, 0.8444], ["N", 0.6382, 0.5201, 0.9014], ["Si", 0.2931, 0.6584, 0.6634], ["Al", 0.7386, 0.9098, 0.761], ["N", 0.2253, 0.2686, 0.7437], ["Al", 0.5931, 0.9424, 0.9205], ["N", 0.7032, 0.7941, 0.8968], ["N", 0.1039, 0.9248, 0.6974], ["Si", 0.042, 0.6399, 0.6649], ["N", 0.4352, 0.7734, 0.5864], ["O", 0.2054, 0.1593, 0.6704], ["N", 0.6362, 0.0908, 0.9023], ["O", 0.8781, 0.8819, 0.5719], ["O", 0.0371, 0.9736, 0.621], ["Si", 0.4982, 0.5117, 0.7053], ["N", 0.3093, 0.5238, 0.9381], ["O", 0.7789, 0.4963, 0.5018], ["Al", 0.302, 0.4123, 0.7658], ["N", 0.8973, 0.0279, 0.4898], ["N", 0.837, 0.1138, 0.8529], ["Al", 0.8885, 0.0101, 0.6229], ["O", 0.173, 0.5932, 0.8714], ["O", 0.5091, 0.436, 0.4879], ["O", 0.2823, 0.291, 0.92], ["N", 0.4147, 0.3197, 0.7913], ["O", 0.246, 0.3548, 0.6445], ["N", 0.7496, 0.4157, 0.9589], ["N", 0.4155, 0.9377, 0.8954], ["Al", 0.2899, 0.4408, 0.5982], ["O", 0.9876, 0.6732, 0.7623], ["O", 0.5357, 0.2054, 0.6093], ["N", 0.1617, 0.4499, 0.5568], ["O", 0.3369, 0.9607, 0.7192], ["O", 0.0017, 0.7877, 0.5012], ["Al", 0.5333, 0.5568, 0.8588], ["N", 0.7795, 0.2378, 0.489], ["O", 0.7488, 0.7336, 0.7528], ["O", 0.2745, 0.7991, 0.6638], ["N", 0.0393, 0.5223, 0.6343], ["O", 0.637, 0.0814, 0.6705], ["N", 0.0069, 0.4738, 0.8239], ["N", 0.7778, 0.2971, 0.8842], ["O", 0.7681, 0.7279, 0.5227], ["O", 0.6625, 0.3421, 0.5616], ["O", 0.0372, 0.2737, 0.5144], ["O", 0.9919, 0.921, 0.8214], ["Si", 0.1319, 0.7334, 0.5039], ["O", 0.4156, 0.0278, 0.484], ["Si", 0.8757, 0.5433, 0.8354], ["N", 0.4353, 0.4163, 0.8701], ["N", 0.4922, 0.366, 0.9551], ["N", 0.2676, 0.7701, 0.917], ["Al", 0.0355, 0.1266, 0.5042], ["N", 0.6649, 0.0886, 0.4439], ["N", 0.2212, 0.547, 0.7844], ["N", 0.8559, 0.0083, 0.6777], ["N", 0.1831, 0.8213, 0.7729], ["N", 0.3398, 0.1681, 0.8467], ["N", 0.7824, 0.2529, 0.6868], ["O", 0.0805, 0.7513, 0.6325], ["N", 0.189, 0.056, 0.774], ["Si", 0.1374, 0.2525, 0.6397], ["Al", 0.4562, 0.9575, 0.7604], ["N", 0.6123, 0.6804, 0.8238], ["N", 0.1341, 0.592, 0.4804], ["O", 0.7082, 0.7493, 0.6003], ["N", 0.1264, 0.2179, 0.5894], ["N", 0.8165, 0.412, 0.6364], ["Al", 0.3203, 0.679, 0.5683], ["O", 0.4133, 0.6227, 0.6873], ["O", 0.2152, 0.996, 0.949], ["Al", 0.5572, 0.2356, 0.7773], ["N", 0.7949, 0.4906, 0.7228], ["Al", 0.7603, 0.3577, 0.5227], ["O", 0.4966, 0.2073, 0.5301], ["Al", 0.7391, 0.1151, 0.9445], ["Si", 0.7455, 0.0898, 0.4892], ["Si", 0.1057, 0.1765, 0.7557], ["O", 0.9016, 0.8997, 0.7482], ["Al", 0.1469, 0.6685, 0.7554], ["N", 0.6128, 0.6013, 0.9781], ["Al", 0.3096, 0.2918, 0.6928], ["N", 0.7669, 0.8913, 0.8182], ["N", 0.2119, 0.9717, 0.8628], ["Si", 0.905, 0.2076, 0.8895], ["N", 0.9158, 0.6266, 0.5803], ["N", 0.8653, 0.6914, 0.8334], ["Al", 0.1461, 0.935, 0.8135], ["N", 0.4318, 0.4026, 0.5715], ["N", 0.5147, 0.8103, 0.9509], ["N", 0.2693, 0.5963, 0.6158], ["O", 0.3787, 0.4224, 0.7165], ["O", 0.8916, 0.7622, 0.9533], ["O", 0.4556, 0.0012, 0.6429]]}, "definitions": "The barrier for holes is the channel's valence edge less the insulator's, and that for electrons is the insulator's conduction edge less the channel's. By our own rule, the glass's valence edge passes over one filled level for every 20 anions, which in oxides usually puts it 0.2 to 0.7 eV under the highest, and with nitrogen can put it further. Its conduction edge passes over up to as many empty levels that are spread over fewer than ten atoms.", "run_times": ["r²SCAN and HSE06 on the channel's crystal in our DFT code (8 atoms): 46 s on 16 vCPUs (Intel Xeon).", "melt, quench and vibrations of the glass with PET-MAD, 6 runs (122 atoms): 2,355 to 3,455 s each on 4 vCPUs (AMD EPYC).", "r²SCAN relaxation of the glass in our DFT code, 6 runs (122 atoms): 114 to 512 s each on 16 vCPUs (AMD EPYC, Intel Xeon).", "levels of the glass in our DFT code, once with HSE06 and twice with dielectric-dependent PBE0, 6 runs (122 atoms): 150 to 488 s each on 16 vCPUs (AMD EPYC, Intel Xeon).", "melt and quench of the insulator on the channel with PET-MAD, 10 runs (261 atoms): 711 to 1,678 s each on 16 vCPUs (AMD EPYC, Intel Xeon).", "r²SCAN relaxation of the stack in our DFT code, 10 runs (261 atoms): 189 to 531 s each on 16 vCPUs (AMD EPYC, Intel Xeon)."]}